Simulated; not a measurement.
{"series": "Fluorite oxides with 4 Gd on cation sites and 2 anion vacancies, in a cell of 32 formula units, as a (001) film at 0% strain", "what_changes": "the host", "about": "These values are gathered from the members' own records, and the series may have further members that aren't given here. A pair of members is compared in the methods that have both. The methods disagree on it if two put it in opposite orders, each by more than any stated margin, and it's otherwise too close to tell if one is within that margin. Signs are counted likewise. A percentage is null where the mean size is within the margin. Agreement between methods doesn't show that they're right.", "quantities": [{"quantity": "the monoclinic (P2₁/c) phase's energy over that of the polar phase in the film's named orientation, in meV per formula unit"}, {"quantity": "the tetragonal (P4₂/nmc) phase's energy over that of the polar phase in the film's named orientation, in meV per formula unit"}, {"quantity": "the best-oriented polar phase's energy over that of the polar phase in the film's named orientation, in meV per formula unit"}, {"quantity": "the polar phase's gap, in eV", "methods_and_checks": ["DFT, from structures that the learned potential PET-MAD proposed. Each semilocal functional has its own relaxations, and any other method is a single point on those of r²SCAN+rVV10. A film is a bulk cell, strained from its own composition's stress-free polar phase. The gap counts a defect's level. The nearest checks against measurements follow. The HSE06 gap, against a film of Hf0.5Zr0.5O2: 6% too high on 1 value (mark 10%). This met our marks."], "members": [{"member": "Hf0.5Zr0.5O2", "r²SCAN+rVV10": 4.16, "r²SCAN": 4.2, "PBEsol": 3.73, "LDA": 3.72, "HSE06": 5.29}, {"member": "HfO2", "r²SCAN+rVV10": 4.25, "r²SCAN": 4.31, "PBEsol": 3.82, "LDA": 3.81, "HSE06": 5.39}, {"member": "ZrO2", "note": "Its own record lists a doubt. Of two searches for the stress-free polar phase, before any neutral vacancy was added, the less distorted cell was kept, which lay 16% of the way to another phase or variant. The other, at 45%, was 22 meV per formula unit lower in r²SCAN+rVV10.", "r²SCAN+rVV10": 3.91, "r²SCAN": 3.97, "PBEsol": 3.49, "LDA": 3.49, "HSE06": 5.01}], "agreement": {"margin": 0.03, "all methods": {"on_each_member's_sign": {"agree": 3, "disagree": 0}, "on_each_pair's_order": {"agree": 3, "disagree": 0}}, "r²SCAN against r²SCAN+rVV10": {"on_each_member's_sign": {"agree": 3, "disagree": 0}, "on_each_pair's_order": {"agree": 3, "disagree": 0}, "mean_difference": 0.0533, "mean_absolute_difference_as_percent_of_the_mean_size": 1.3, "mean_absolute_difference_in_changes_between_members_as_percent_of_their_mean_size": 5.9}, "PBEsol against r²SCAN+rVV10": {"on_each_member's_sign": {"agree": 3, "disagree": 0}, "on_each_pair's_order": {"agree": 3, "disagree": 0}, "mean_difference": -0.427, "mean_absolute_difference_as_percent_of_the_mean_size": 10.4, "mean_absolute_difference_in_changes_between_members_as_percent_of_their_mean_size": 2.9}, "LDA against r²SCAN+rVV10": {"on_each_member's_sign": {"agree": 3, "disagree": 0}, "on_each_pair's_order": {"agree": 3, "disagree": 0}, "mean_difference": -0.433, "mean_absolute_difference_as_percent_of_the_mean_size": 10.6, "mean_absolute_difference_in_changes_between_members_as_percent_of_their_mean_size": 5.9}, "HSE06 against r²SCAN+rVV10": {"on_each_member's_sign": {"agree": 3, "disagree": 0}, "on_each_pair's_order": {"agree": 3, "disagree": 0}, "mean_difference": 1.12, "mean_absolute_difference_as_percent_of_the_mean_size": 27.4, "mean_absolute_difference_in_changes_between_members_as_percent_of_their_mean_size": 11.8}}}, {"quantity": "the barrier to uniform reversal across the cation planes, in meV per formula unit"}, {"quantity": "the barrier on the lowest free path found, in meV per formula unit"}, {"quantity": "the polarisation that reverses across the cation planes, in μC/cm²", "methods_and_checks": ["DFT, from structures that the learned potential PET-MAD proposed. Each semilocal functional has its own relaxations, and any other method is a single point on those of r²SCAN+rVV10. A film is a bulk cell, strained from its own composition's stress-free polar phase. The nearest checks against measurements follow, for r²SCAN+rVV10. The polarisation by the tetragonal route, against spontaneous ones inferred from Y-doped HfO2 films: 12% off on 3 values (mark 20%). This met our marks. That polarisation, against √3 times the remanent one of (111) HfO2 films with Ce, Y or Zr: 2.1 times as large on 5 values (mark 20%); the changes are 46% off; 2 of 2 go the right way. This missed our marks. A remanent value counts only the part of a film that is polar and switches."], "members": [{"member": "Hf0.5Zr0.5O2", "r²SCAN+rVV10": 69.6, "r²SCAN": 70.0, "PBEsol": 69.7, "LDA": 71.2}, {"member": "HfO2", "r²SCAN+rVV10": 69.3, "r²SCAN": 69.9, "PBEsol": 69.3, "LDA": 70.2}, {"member": "ZrO2", "note": "No value, as the reversed state relaxed to a structure nearer to the tetragonal phase."}], "agreement": {"margin": 0.3, "all methods": {"on_each_member's_sign": {"agree": 2, "disagree": 0}, "on_each_pair's_order": {"agree": 0, "disagree": 0, "too_close_to_tell": 1}}, "r²SCAN against r²SCAN+rVV10": {"on_each_member's_sign": {"agree": 2, "disagree": 0}, "on_each_pair's_order": {"agree": 0, "disagree": 0, "too_close_to_tell": 1}, "mean_difference": 0.5, "mean_absolute_difference_as_percent_of_the_mean_size": 0.7, "mean_absolute_difference_in_changes_between_members_as_percent_of_their_mean_size": null}, "PBEsol against r²SCAN+rVV10": {"on_each_member's_sign": {"agree": 2, "disagree": 0}, "on_each_pair's_order": {"agree": 0, "disagree": 0, "too_close_to_tell": 1}, "mean_difference": 0.05, "mean_absolute_difference_as_percent_of_the_mean_size": 0.1, "mean_absolute_difference_in_changes_between_members_as_percent_of_their_mean_size": null}, "LDA against r²SCAN+rVV10": {"on_each_member's_sign": {"agree": 2, "disagree": 0}, "on_each_pair's_order": {"agree": 0, "disagree": 0, "too_close_to_tell": 1}, "mean_difference": 1.25, "mean_absolute_difference_as_percent_of_the_mean_size": 1.8, "mean_absolute_difference_in_changes_between_members_as_percent_of_their_mean_size": null}}}]}